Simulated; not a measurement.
{"formula": "C4H8Br4O2Sn", "space_group": "Pbcn", "property": "band gap", "method": {"name": "HSE06, without phonons or spin–orbit coupling, but for the values that name the coupling", "program": "dft", "known_error": "In our tests on 150 semiconductors to which it gave 1 to 4 eV, HSE06 missed the measured gap by 0.3 eV on average, and was up to about 1 eV too narrow in ionic ones."}, "notes": ["The change that spin–orbit coupling makes to the gap is from HSE06 made self-consistent with it.", "In our tests on 16 gaps under 4 eV, HSE06 with the coupling was 0.2 eV narrower than measured on average, and it can be 1 eV narrower in an ionic crystal.", "Coordinates of k are in the reciprocal axes of the conventional cell."], "structure": {"cell": {"a": 8.709, "b": 11.193, "c": 11.068}, "sites": [["Sn", "4c", 0, 0.2138, 0.25], ["H", "8d", 0.0212, 0.1223, 0.6244], ["H", "8d", 0.1487, 0.0477, 0.8237], ["H", "8d", 0.1921, 0.1528, 0.0203], ["H", "8d", 0.22, 0.0044, 0.5332], ["C", "8d", 0.0612, 0.0506, 0.8939], ["C", "8d", 0.1362, 0.0661, 0.0153], ["O", "8d", 0.0201, 0.0622, 0.1093], ["Br", "8d", 0.0155, 0.3608, 0.0768], ["Br", "8d", 0.213, 0.3234, 0.7714]], "relaxed_in": "r²SCAN+rVV10", "starting_structure": "a measured one from the Crystallography Open Database"}, "values": {"band_gap_eV": 3.23, "gap_type": "indirect, but nearly direct", "valence_top_at": "zone-boundary point k = (0.5, 0, 0)", "conduction_bottom_at": "Γ", "least_direct_gap_eV": 3.25, "least_direct_gap_at": "Γ", "band_gap_with_spin_orbit_eV": 3.16, "gap_type_with_spin_orbit": "indirect", "least_direct_gap_with_spin_orbit_eV": 3.19}, "ground_state": {"method": "r²SCAN+rVV10", "program": "dft", "energy_above_hull_meV_per_atom": 145, "band_gap_eV": 2.47, "band_gap_with_spin_orbit_eV": 2.43, "magnetic_order": "none"}, "run_times": {"this_property": ["HSE06 single point with band energies, 2 runs (76 atoms, 4 k-points): 19 s (bands at 1 k-point) and 39 s (bands at 4 k-points) on 32 vCPUs.", "HSE06+SOC single point with band energies (76 atoms, 4 k-points, bands at 1 k-point): 1.9 min on 32 vCPUs (AMD EPYC).", "Together these used 92 vCPU-minutes."]}}